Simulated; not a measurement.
{"formula": "RbCuFe(PO4)2", "space_group": "P2_1/c", "property": "band gap and magnetic moments under pressure", "method": {"name": "r²SCAN+U (U = 2.5 eV on Fe), from cells of slightly less and more volume with the shape and atoms relaxed, at 0 K", "program": "dft", "known_error": "In our tests of r²SCAN on nine mostly stiff crystals without moments, the gap's dE/d ln V was on average 1.0 eV from the measured one and its dE/dP 7 meV per GPa, though a soft crystal's error per GPa can be many times that, and those tests say nothing of a magnet's slopes."}, "notes": ["The remaining notes are on the crystal's structure and ground state.", "r²SCAN+U can choose the wrong magnetic order, or give one to a crystal that really has none."], "caution": "Some of these results are doubtful; see the notes after them.", "values": {"gap_slope_with_pressure_meV_per_GPa": -0.3, "gap_slope_with_log_volume_eV": 0.02, "least_direct_gap_slope_with_log_volume_eV": 0.1, "log_moment_slope_with_log_volume": 0.03, "hydrostatic_bulk_modulus_GPa": 77.8}, "structure": {"cell": {"a": 8.099, "b": 9.92, "c": 9.229, "beta": 116.34}, "sites": [["Rb", "4e", 0.1572, 0.1348, 0.0752], ["Cu", "4e", 0.4246, 0.1194, 0.5575], ["Fe", "4e", 0.229, 0.6239, 0.2455], ["P", "4e", 0.1219, 0.5883, 0.8577], ["P", "4e", 0.4944, 0.1585, 0.8607], ["O", "4e", 0.0311, 0.51, 0.2466], ["O", "4e", 0.1025, 0.71, 0.7496], ["O", "4e", 0.1066, 0.6313, 0.0101], ["O", "4e", 0.312, 0.5214, 0.9025], ["O", "4e", 0.3406, 0.6101, 0.489], ["O", "4e", 0.3569, 0.2377, 0.8983], ["O", "4e", 0.3946, 0.0374, 0.7448], ["O", "4e", 0.4505, 0.7433, 0.7553]], "relaxed_in": "r²SCAN+U (U = 2.5 eV on Fe)", "starting_structure": "a measured one from the Crystallography Open Database"}, "ground_state": {"method": "r²SCAN+U", "program": "dft", "energy_above_hull_meV_per_atom": 0, "band_gap_eV": 1.69, "magnetic_order": "antiferromagnetic"}, "notes_on_the_results": {"notes": ["With 2% less and more volume (steps of 0.02 in ln V), and the shape and atoms relaxed, in the same magnetic order, the pressure changes by +1.64 and −1.48 GPa, which is a bulk modulus of 77.8 GPa. Each 1% of volume changes a by 0.63%, b by 0.16% and c by 0.28%, and the angles too.", "The r²SCAN+U gap changes by 0 meV when squeezed and by +1 meV when stretched, so dE/d ln V is 0.02 eV and dE/dP is −0.3 meV per GPa.", "The least direct gap changes by −1 meV when squeezed and by +3 meV when stretched, so its dE/d ln V is 0.10 eV and its dE/dP is −1.3 meV per GPa. The two sides differ, so that slope is rough.", "The integral of the spin density's size, which is 0.45 μB per atom, changes by −0.07% when squeezed and by +0.06% when stretched, so d ln m/d ln V is 0.03.", "A slope of under 1 eV in the volume is within the method's error, so even its sign is unsure.", "The remaining notes are on the crystal's structure and ground state.", "The crystal has moments on Cu, which has no U, and in our tests on such compounds the gap in r²SCAN+U was typically a third of HSE06's."]}, "run_times": {"this_property": ["r²SCAN+U relaxation in a fixed cell, 7 runs (104 atoms, 36 k-points, spin-polarised): from 4.2 min (5 steps) to 14 min (6 steps) on 16 vCPUs, summing to 55 min.", "r²SCAN+U single point with band energies, 3 runs (104 atoms, 36 k-points, bands at 34 k-points, spin-polarised): 2.8 to 7.2 min each on 16 vCPUs, summing to 13 min.", "Together these used 18 vCPU-hours."]}}